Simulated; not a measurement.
{"formula": "Cd(CH4N2S)2(SCN)2·2H2O", "space_group": "P-1", "property": "doping limits", "method": {"name": "r²SCAN+rVV10 supercells of the charged native defects, at one k-point, corrected for their size, and set against HSE06's band edges", "program": "VASP 6.6.1, with our DFT code for the band edges and the permittivity, and pydefect 0.10.1 for the correction", "known_error": "Where two crystals' limits differed by 0.75 eV or more, the one with the lower value had reached the higher measured carrier density in 26 of 26 p-type pairs, mostly against three oxides, and 36 of 47 n-type ones, and in wide gaps the limits can be too hopeful by 0.7 eV or more."}, "notes": ["A limit is the Fermi level at which the first of these native defects costs nothing, and says nothing of whether a dopant dissolves or is shallow.", "The remaining notes are on the crystal's structure and ground state.", "The gap in r²SCAN+rVV10 is typically 20 to 30% too narrow, by our tests."], "caution": "Some of these results are doubtful; see the notes after them.", "structure": {"cell": {"a": 5.76, "b": 7.15, "c": 8.66, "alpha": 75.14, "beta": 77.95, "gamma": 89.74}, "sites": [["Cd", "1a", 0, 0, 0], ["C", "2i", 0.0767, 0.2039, 0.5646], ["C", "2i", 0.4949, 0.2272, 0.0258], ["O", "2i", 0.3088, 0.5721, 0.6831], ["N", "2i", 0.1527, 0.8458, 0.4002], ["N", "2i", 0.1701, 0.3281, 0.4224], ["N", "2i", 0.3062, 0.1471, 0.0765], ["H", "2i", 0.0651, 0.3797, 0.3423], ["H", "2i", 0.2255, 0.9452, 0.2947], ["H", "2i", 0.2567, 0.7861, 0.4793], ["H", "2i", 0.2858, 0.593, 0.7922], ["H", "2i", 0.3061, 0.4312, 0.6999], ["H", "2i", 0.3475, 0.3639, 0.39], ["S", "2i", 0.2424, 0.6621, 0.0414], ["S", "2i", 0.2591, 0.1133, 0.6981]], "relaxed_in": "r²SCAN+rVV10", "starting_structure": "a measured one from the Crystallography Open Database"}, "values": {"host_band_gap_eV": 4.73, "p_type_limit_above_valence_band_eV": 1.3, "n_type_limit_below_conduction_band_eV": null, "growth_for_these_limits": "the only one that competing phases leave", "are_only_lower_bounds": true}, "ground_state": {"method": "r²SCAN+rVV10", "program": "our DFT code", "energy_above_hull_meV_per_atom": 88, "magnetic_order": "none"}, "notes_on_the_results": {"notes": ["The limits are from vacancies of Cd, C, O, N, H and S; the vacancy of a whole SCN ion; interstitial Cd, C, O, N, H and S; the antisites O on N, O on Cd, O on C, O on H, N on Cd, N on C, N on H, S on N, S on Cd, S on C, S on H, Cd on O, Cd on N, Cd on S, C on O, C on H, H on O, H on N, H on S, N on O, N on S, C on N, C on S, H on Cd and H on C. Of the sites of H, only three were calculated. Net charges are in brackets, with any spin. With its electrons paired, each is taken at its usual charges, or, if it has none, at growing charges of both signs, up to one that is too great for it, and beyond 4 only as far as its ions' full charges lead. Unpaired electrons are tried where one of those states has a level for them. A listed state needn't be the defect's stable one anywhere in the gap, and at a high charge may include carriers that the host traps beside it. No molecular ion was calculated as an interstitial. The supercell has 116 atoms, and its images lie 10.3 Å apart. There, at one mean-value k-point, away from Γ, VASP relaxed 270 defect structures with PBEsol, and then, with r²SCAN+rVV10, each defect's best at each charge that it held. A relaxation stops, often at its first step in the second functional, once it is predicted to gain under 4 meV more in the first or 8 meV in the second, and that gain is counted. One that runs out of steps may have up to 50 meV left. The size correction (after Kumagai and Oba) uses a static permittivity of 4.7 to 6.5 by axis.", "Aligned by the mean electrostatic potential, HSE06's valence-band top lies 0.42 eV below r²SCAN+rVV10's, and its conduction-band bottom 0.37 eV above r²SCAN+rVV10's, whose gap is 3.94 eV with the supercell's settings. The chemical potentials are bounded by the crystal's competing phases, calculated in our DFT code with r²SCAN+rVV10 at 0 K, and by H₂, N₂ and O₂ at 1000 K and 1 bar, with free energies from CODATA and the NIST-JANAF tables. Any lower form of its own formula is ignored. These energies put the crystal 86 meV per atom above its competing phases of other formulas, so it is taken as level with them, which narrows the chemical potentials' range or fixes them. No growth is in equilibrium with so unstable a crystal. Its own atoms' chemical potentials are on average 0.09 eV higher than those that are used, and one element's may be many times that, which could shift a limit either way.", "p-type limit: 1.30 eV, counted from the valence-band top into the gap. With the Fermi level there, the SCN vacancy (+) costs nothing. This is with chemical potentials, counted from the elements at 0 K, of −1.57 eV for Cd, 0.00 eV for C, −2.33 eV for O, −0.02 eV for N, −0.56 eV for H and 0.00 eV for S, in equilibrium with elemental C, elemental S, solid CdS from the Materials Project, solid C₃H₆N₆, solid (NH₄)₂S₅ from the Materials Project and solid NH₄CH₂O₂N from the Materials Project. By these energies the crystal can't form from H₂, N₂ and O₂ at 1000 K and 1 bar (−0.71 eV for H, −1.03 eV for N and −1.10 eV for O).", "In that growth, with the Fermi level at the valence-band top, the formation energies, in the order in which the donors would pin it, are −1.30 eV for the SCN vacancy (+), −0.92 eV for O on N (+), −0.63 eV for H on S (+), −0.60 eV for interstitial H (+), −0.56 eV for S on N (+), −0.93 eV for interstitial Cd (2+), −0.25 eV for N on C (+), −0.14 eV for the O vacancy (2+), 0.34 eV for H on O (+), 1.89 eV for interstitial N (3+), 1.46 eV for S on Cd (2+), 1.70 eV for S on C (2+), 0.86 eV for S on H (+), 1.41 eV for the N vacancy (+), 1.90 eV for interstitial N (+), 2.30 eV for Cd on S (+, spin 1/2), 3.16 eV for O on H (+), 3.52 eV for N on Cd (+) and 3.75 eV for Cd on N (+). For a lower form of the N vacancy (+), the S vacancy (2+), a lower form of interstitial N (+), interstitial C (4+), O on Cd (2+), O on C (2+), O on C (4+), N on Cd (3+), N on H (2+), a lower form of S on C (2+), Cd on O (2+), a lower form of Cd on N (+), Cd on N (3+), Cd on N (2+), Cd on S (2+), C on O (2+), C on H (3+) and H on N (2+) there is only a rough estimate from PBEsol, by which each would pin the Fermi level later. Around the SCN vacancy (+), its 2 nearest H (at first 2.63 to 2.86 Å away) move by under 0.05 Å on average, counted from where the ion's middle was.", "n-type limit: not settled, since a calculation gave no energy for the C vacancy (4−) and the atoms didn't settle around one form of the H vacancy (−), which might pin first. The structures that did settle put it at 1.72 eV or more, counted from the conduction-band bottom into the gap. With the Fermi level at that value, the Cd vacancy (2−) costs nothing. This is in the same growth.", "In that growth, with the Fermi level at the conduction-band bottom, the formation energies, in the order in which the acceptors would pin it, are −3.43 eV for the Cd vacancy (2−), −1.44 eV for H on Cd (−), −1.34 eV for N on O (−), −1.26 eV for N on S (−), −1.19 eV for the H vacancy (−), −1.78 eV for interstitial O (2−), −0.88 eV for interstitial N (−), −0.72 eV for interstitial H (−), −0.63 eV for the Cd vacancy (−, spin 1/2), −0.35 eV for S on H (−), −0.13 eV for C on N (−), −0.10 eV for the S vacancy (2−), 0.60 eV for O on C (2−), 0.64 eV for interstitial S (−, spin 1/2), 2.64 eV for Cd on S (4−), 0.66 eV for the S vacancy (−, spin 1/2), 0.76 eV for O on H (−), 1.27 eV for N on Cd (−), 1.82 eV for the N vacancy (−) and 3.16 eV for Cd on S (−, spin 1/2). For the N vacancy (3−), interstitial N (3−), interstitial S (2−), O on Cd (2−), a lower form of O on C (2−), O on C (4−), O on C (6−), a lower form of O on H (−), O on H (3−), a lower form of N on Cd (−), N on Cd (2−), N on H (2−), N on H (4−), S on H (3−), Cd on N (−), Cd on N (3−), Cd on S (2−), Cd on S (3−), C on O (2−), C on S (2−) and H on C (3−) there is only a rough estimate from PBEsol, by which each would pin the Fermi level later. Around the Cd vacancy (2−), its 2 nearest N (at first 2.35 Å away) move about 0.3 Å outwards, and its 4 nearest S (at first 2.65 to 2.77 Å away) move by up to 0.2 Å outwards and 0.1 Å inwards.", "HSE06 often falls short in a gap this wide. DD-RSH-CAM, a hybrid whose exact exchange follows the crystal's screening in r²SCAN, puts the band edges 6.5 eV apart, by our DFT code and without spin–orbit coupling. In oxides that is often 0.5 eV or more too wide. With its edges in place of HSE06's, the same defects would give a p-type limit of 2.26 eV. In our tests on four oxides and nitrides, published n-type limits lay within about 0.2 eV of DD-RSH-CAM's, and three p-type ones between the two hybrids'.", "The O vacancy (+), the N vacancy (3+), the N vacancy (2+), O on Cd (4+), O on Cd (3+), O on H (3+), O on H (2+), N on H (4+), N on H (3+), S on Cd (4+), S on Cd (3+), S on H (3+), Cd on N (5+), Cd on N (4+), Cd on S (4+), Cd on S (3+), C on O (4+) and C on O (3+) are left out, since each doesn't hold that charge here, and takes electrons from the valence band or from distant atoms. O on Cd (4−), N on Cd (5−), Cd on O (2−), Cd on O (−) and C on O (4−) are left out, since each doesn't hold that charge here, and gives electrons to the conduction band or to distant atoms. Interstitial N (2+), interstitial Cd (+), S on Cd (+), S on C (+), S on H (2+), Cd on O (4+), the N vacancy (2−), interstitial O (−), O on C (−), O on C (3−) and N on Cd (3−) are left out, since each gave no energy, so a limit may in truth lie deeper in the gap. Whether a defect holds a charge was tested only in PBEsol or r²SCAN, so a state that is left out might be held with the Fermi level between r²SCAN's band edge and HSE06's. One of the runs for each of O on C (2+), O on H (+), N on H (2+), O on Cd (4−) and C on O (2−) gave no usable energy, so a cheaper form may have been missed.", "The remaining notes are on the crystal's structure and ground state.", "Its volume ends 5% smaller than in the measured structure from which it began. The calculation leaves out thermal and zero-point expansion."]}, "run_times": {"this_property": ["Our DFT code, r²SCAN single point, 2 runs (29 atoms): 7 s (36 k-points) and 13 s (128 k-points) on 16 vCPUs (AMD EPYC).", "Our DFT code, r²SCAN single point with band energies, 4 runs (29 atoms, 36 k-points): from 8 s (bands at 45 k-points) to 11 s (bands at 71 k-points) on 16 vCPUs (AMD EPYC), summing to 38 s.", "Our DFT code, HSE06 single point with band energies (29 atoms, 18 k-points, bands at 5 k-points): 1.9 min on 16 vCPUs (AMD EPYC).", "Our DFT code, r²SCAN single point with band energies (29 atoms, 60 k-points, bands at 4 k-points): 8 s on 16 vCPUs (AMD EPYC).", "Our DFT code, r²SCAN DFPT Γ-point phonons, permittivity and Born charges with their ground state (29 atoms, 36 k-points, further k-points of its own for the field's response): 68 s on 16 vCPUs (AMD EPYC).", "pydefect, finite-size charge corrections, 304 runs: 1 to 4 s each on 4 vCPUs, summing to 12 min.", "Our DFT code, r²SCAN DFPT permittivity and Born charges with their ground state (29 atoms, 36 k-points, further k-points of its own for the field's response): 16 s on 16 vCPUs (AMD EPYC).", "Our DFT code, RPA@r²SCAN dielectric matrix at one q-point with its ground state (29 atoms, 2 k-points, 1,405 empty bands, 150 eV screening cutoff): 33 s on 16 vCPUs (Intel Xeon).", "Our DFT code, DD-RSH-CAM single point (29 atoms, 18 k-points): 73 s on 16 vCPUs (Intel Xeon).", "Our DFT code, DD-RSH-CAM's screened stand-in single point with band energies (29 atoms, 18 k-points, bands at 5 k-points): 3.0 min on 16 vCPUs (Intel Xeon).", "Its runs, timed or not, include those on the perfect crystal, and any on an element, but not those behind its hull of competing phases."]}}